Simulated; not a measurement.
{"formula": "Ti3Nb13", "space_group": "Amm2", "property": "orbital make-up of the electronic states", "method": {"name": "r²SCAN, with Löwdin's projections of the states", "program": "our DFT code", "known_error": "In our tests on 61 crystals, our DFT code and VASP agreed within 0.05 eV on a centre and 1 point on a share nine times in ten, but another choice of orbitals often changes a share by 10 to 60% of itself, and typically moves a centre by 0.1 eV, or by 0.3 for an early metal's d and 0.7 for a metal's p."}, "notes": ["Our DFT code projects the states on free atoms' orbitals, made orthogonal by Löwdin's method, and our own script averages over energy, so counts and shares are approximate.", "A shell's centre is the mean energy of the middle 80% of its filled states, over all its element's atoms, and its marks are the means around their 10% and 90% points. Its count includes its share of the bonds, so a formally empty shell has one too.", "Energies are from the Fermi level, and states are counted down to −17 eV. A shell may have gaps between its marks, so its centre is a mean and needn't be a level. Weight in a distant band can pull a mark far out, and the centre too.", "Densities of states are of both spins, and are converged to about 5%, except beside narrow peaks and in dips. Those at the Fermi level are averaged over about 0.1 eV, so beside a steep edge they take in its tail.", "The rest of the states lies in shells that aren't named, such as most elements' outer s, or in no orbital, as between the atoms. Most metals' empty p shells aren't projected on, so their neighbours' counts and shares take in part of that weight."], "structure": {"cell": {"a": 6.593, "b": 9.296, "c": 9.323}, "sites": [["Ti", "2a", 0, 0, 0], ["Ti", "4c", 0.2596, 0, 0.2555], ["Nb", "2a", 0, 0, 0.5038], ["Nb", "2b", 0.5, 0, 0.0017], ["Nb", "2b", 0.5, 0, 0.5057], ["Nb", "4c", 0.2505, 0, 0.7537], ["Nb", "4d", 0, 0.2472, 0.7555], ["Nb", "4e", 0.5, 0.2483, 0.7536], ["Nb", "8f", 0.2498, 0.2488, 0.5039]], "relaxed_in": "r²SCAN", "starting_structure": "a calculated one from the Alexandria database"}, "values": {"filled_shells": {"Ti 3d": {"electrons_per_atom": 2.7, "centre_eV": -1.18, "lower_mark_eV": -2.8, "upper_mark_eV": -0.2}, "Nb 4d": {"electrons_per_atom": 4.3, "centre_eV": -1.66, "lower_mark_eV": -3.2, "upper_mark_eV": -0.3}}, "states_at_the_fermi_level_per_eV_per_atom": 1.5, "mean_states_per_eV_per_atom_in_ranges_from_the_fermi_level": {"−1.5 to 0 eV": 1.52, "−0.3 to 0 eV": 1.62, "0 to 0.3 eV": 1.4, "0 to 1.5 eV": 0.77}, "shares_at_the_fermi_level_percent": {"Nb 4d": 63, "Ti 3d": 23, "the rest": 14}, "states_at_the_fermi_level_per_eV_per_atom_of_its_element": {"Ti 3d": 1.84, "Nb 4d": 1.17}}, "ground_state": {"method": "r²SCAN", "program": "our DFT code", "energy_above_hull_meV_per_atom": 23, "magnetic_order": "none"}, "notes_on_the_results": {"notes": ["Within 1.5 eV of the Fermi level the density of states, per eV and atom and averaged over about 0.1 eV, is highest (1.75) at −1.45 eV. It stays above half of that from −1.68 to +0.53 eV, which reaches beyond those 1.5 eV. Within 1.5 eV of the Fermi level it is lowest (0.38) at +1.05 eV."]}, "run_times": {"this_property": ["Our DFT code, r²SCAN single point with density of states (16 atoms, 6×6×6 k-mesh, 10×10×10 k-mesh for the density of states): 1.9 min on 16 vCPUs (AMD EPYC)."]}}